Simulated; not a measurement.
{"film": "amorphous In–Ga–Zn oxide (In:Ga:Zn = 1:3:2)", "defect": "one H in an oxygen vacancy", "method": "Plane-wave PAW DFT in VASP 6.6.1, with the potentials In_d, Ga_d_GW, Zn, O and H, at 450 eV, in a periodic amorphous cell of about 72 metal atoms, made self-consistent at the one k-point (¼, ¼, ¼). Each run begins with a rough one in PBEsol, which in a charged cell gives a BRMIX warning, as it starts from neutral atoms. Every run is a single point at a structure that r²SCAN relaxed in our DFT code, in a cell that a learned potential had quenched. A defect's structure is a minimum from a search about one site. It needn't be the lowest there, nor its charge the stable one. The cell has one defect for about 100 O, and a uniform background cancels any charge. Its O are matched to the perfect film's by the least movement, which also names any vacant site, and a distance from the defect is from the nearest of that site and its H. r²SCAN and LAK are meta-GGAs, and HSE06 is a screened hybrid. A shift is a core electron's binding energy, as XPS sees it, less its element's mean in the perfect cell. An initial-state shift has no hole, and is that of the depth of r²SCAN's 1s level, for the metals too. A shift with the hole comes from the cost in total energy of taking an electron from one atom's O 1s, In 3d, Ga 2p or Zn 2p shell and out of the cell, while the valence electrons relax, without spin, and the atoms and the other core electrons are held. That cost less the 1s level's depth is set against its mean over eight O, or two atoms of that metal, drawn at random from the perfect cell, and the difference is added to the initial-state shift. A defect's cell is aligned with the perfect one on the levels of the half of the atoms that lie furthest from the defect. The atoms described are any hydroxyl's O, the nearest metal to any H on metal and, where electrons are trapped, the nearby metal or pair of metals whose spheres gain most s electrons in r²SCAN. Beside an H, those must also match the metals that hold the electrons in our DFT code. If that leaves no O or no metal, the most changed one is added, which is that within 4 Å whose 1s level the defect moves most, up or down. In, Ga and Zn count as bonded to O within 2.65, 2.35 and 2.5 Å, and to H within 2.45, 2.2 and 2.25, and H to O within 1.3.", "film's_making": "The film is modelled by 8 cubic, periodic and stoichiometric cells of 168 atoms, with no surface and no hydrogen of their own. A learned potential cooled each from a melt, at 10 K/ps from 1,900 to 700 K, at no pressure. r²SCAN relaxed the cells to zero pressure, though a cube keeps a shear stress of about 1 GPa, and aged them: it put a vacancy (neutral, and +2) or a proton at each O, or a hydride beside each metal atom, relaxed, undid that and relaxed again, and kept any form that was over 0.04 eV lower with no O–O or metal–metal bond. A wider search can still find lower ones. A sputtered or ALD film isn't made so, and its structure may differ.", "known_errors": "An initial-state shift can have the wrong sign beside a defect: in our first 450 or so defects, r²SCAN's hole added 0.4 to 1.0 eV at a hydroxyl, and took 0.3 to 1.0 eV from a metal with trapped electrons, 0.2 ± 0.1 from a hydride's metal and 0.1 ± 0.2 from an O beside a vacancy. Beside a charged defect that was alone, with no free carriers, the shifts would be roughly 0.2 eV higher for each positive charge and lower for each negative one, which can be 100% of them, and that isn't added. The few drawn atoms leave the zero of the shifts with a hole unsure by about 0.04 eV, or 8% of a shift of 0.5 eV. In five defects' cells, a cutoff of 600 eV or four k-points moved r²SCAN's shifts by at most 0.01 eV, or 2% of their mean size. Between gases, such shifts were within about 5% of those of PySCF with all electrons, though each metal had only two or three gases. No larger cell was tried, and no second code has repeated a film.", "lab_check": "Against hydroxyls' measured O 1s shifts in eight crystalline hydroxides and oxyhydroxides, r²SCAN's were 14% (0.16 eV) off on average, mostly too small, which passes our bar of 25%. LAK's and HSE06's were 12% off. In amorphous InGaZnO₄, ZnGa₂O₄ and ZnAl₂O₄, seven separations of O 1s from a metal's line, less the same in that metal's own oxide, were 92% (0.23 eV) off in r²SCAN, which misses that bar, though the sources themselves scatter by 0.1 to 0.3 eV. The shifts of metal–metal bonds in GaSe and InSe had the right sign and were 33% too small, but are too few for a test. No shift at a vacancy or a hydride was checked.", "series": "XPS shifts: single H atoms in oxygen vacancies in amorphous In–Ga–Zn oxide (In:Ga:Zn = 1:3:2)", "cell": {"name": "cell 2, site 167", "atoms_with_no_defect": "In12 Ga36 Zn24 O96", "side_Å": 12.81, "film's_density_g/cm³": 5.48}, "charge": "−1", "hydrogen_is": "H on metal", "metals_about_the_vacant_site_in_the_perfect_film": "InGaZn", "atoms_within_4_Å_of_the_defect_or_described_below,_by_their_numbers_in_this_cell,_xyz_in_Å": "the vacant site: 0.42 0.25 0.09; H 167: 0.00 0.00 0.00; Zn 64: 0.27 -1.54 0.17; In 4: 2.11 1.47 1.14; Ga 40: -2.21 1.10 0.04; O 162: -2.61 -0.70 0.38; O 132: 0.91 0.93 2.82; O 152: -1.34 2.43 0.99; O 101: -2.17 1.07 -1.78; O 96: 1.96 -2.26 0.74; O 137: -0.78 -2.15 2.13; Zn 52: 0.61 -1.00 3.02; O 86: -0.64 -3.06 -0.69; Ga 33: -2.40 -1.24 2.13; O 111: 1.12 3.47 1.25; Ga 21: 3.73 1.07 -0.85; O 117: -2.09 0.36 2.90; Zn 66: -0.23 2.68 2.79; Zn 50: -1.89 -0.23 -3.28; Ga 28: 3.73 -1.70 0.28; O 148: 1.42 -2.33 -2.77; O 128: 3.82 -0.44 1.86; O 158: 3.94 -0.68 -1.30; Ga 41: -3.44 -1.69 -0.96; Ga 18: -0.52 4.08 0.50", "about_this_form": ["Its H is bonded as at charge +1, and metals nearby trap the two further electrons. Except in Ga-rich films with no In, such forms nearly always lie over their site's form at +1 in HSE06, even with the Fermi level at the conduction edge.", "The film doesn't go back once this defect is undone, so its changes include a lasting rearrangement."], "atoms": [{"line": "O 1s of atom 128", "is": "the most changed O within 4 Å", "neighbours_(and_how_many_O_each_metal_has)": "Zn at 1.93 Å (4 O), Ga at 2.03 Å (5 O), In at 2.16 Å (6 O)", "from_the_defect_Å": 3.89, "in_the_perfect_film": "Ga at 2.00 Å (4 O), Zn at 2.03 Å (4 O), In at 2.21 Å (5 O), In at 2.24 Å (5 O)", "moved_from_there_Å": 0.23, "initial-state_shift_in_r²SCAN_eV": -0.24, "of_which_the_change_from_the_perfect_film_eV": -0.71, "shift_with_the_hole_eV": {"r²SCAN": -0.63, "LAK": -0.63, "HSE06": -0.67}}, {"line": "Zn 2p of atom 64", "is": "the nearest metal to an H on metal", "neighbours": "O at 1.92, 1.97 and 2.31 Å; H at 1.57 Å; nearest metal Zn at 2.93 Å", "from_the_defect_Å": 1.57, "in_the_perfect_film": "O at 1.89, 1.93, 2.01 and 2.07 Å; nearest metal Ga at 2.79 Å", "moved_from_there_Å": 0.78, "initial-state_shift_in_r²SCAN_eV": 0.68, "of_which_the_change_from_the_perfect_film_eV": 0.88, "shift_with_the_hole_eV": {"r²SCAN": 0.2, "LAK": 0.16, "HSE06": 0.19}}, {"line": "In 3d of atom 4", "is": "a metal with a share of the trapped electrons", "neighbours": "O at 2.14, 2.20 and 2.23 Å; nearest metal Ga at 2.60 Å", "from_the_defect_Å": 2.33, "in_the_perfect_film": "O at 2.08, 2.13, 2.16, 2.22 and 2.24 Å; nearest metal Zn at 3.27 Å", "moved_from_there_Å": 0.37, "s_electrons_gained_in_r²SCAN": 0.18, "initial-state_shift_in_r²SCAN_eV": 0.31, "of_which_the_change_from_the_perfect_film_eV": -0.03, "shift_with_the_hole_eV": {"r²SCAN": -0.18, "LAK": -0.16, "HSE06": -0.2}}, {"line": "Ga 2p of atom 21", "is": "a metal with a share of the trapped electrons", "neighbours": "O at 1.82, 1.86 and 1.90 Å; nearest metal In at 2.60 Å", "from_the_defect_Å": 3.54, "in_the_perfect_film": "O at 1.83, 1.84, 1.85 and 1.89 Å; nearest metal In at 3.07 Å", "moved_from_there_Å": 0.91, "s_electrons_gained_in_r²SCAN": 0.08, "initial-state_shift_in_r²SCAN_eV": 0.0, "of_which_the_change_from_the_perfect_film_eV": 0.29, "shift_with_the_hole_eV": {"r²SCAN": -0.4, "LAK": -0.47, "HSE06": -0.43}}], "other_atoms_within_4_Å": {"columns": "the atom (and its neighbours), its distance from the defect in Å, its initial-state shift in r²SCAN, and the change in that from the perfect film, in eV", "rows": ["Ga 40 (4 O) 2.47 0.69 0.29", "O 162 (Ga3) 2.73 0.91 0.21", "O 132 (In2Zn2) 2.86 0.04 -0.12", "O 152 (Ga2Zn) 2.95 0.32 -0.25", "O 101 (Ga2Zn) 3.01 0.28 0.04", "O 96 (GaZn2) 3.01 -0.38 0.13", "O 137 (Ga2Zn2, was Ga2Zn) 3.13 0.93 0.57", "Zn 52 (4 O) 3.19 0.35 0.27", "O 86 (Ga2Zn) 3.20 0.19 0.31", "Ga 33 (4 O) 3.44 0.55 0.21", "O 111 (InGaZn2, was Ga2Zn) 3.49 -0.21 -0.44", "O 117 (In2Ga) 3.59 -0.14 0.12", "Zn 66 (5 O, was 4 O) 3.69 0.12 -0.28", "Zn 50 (4 O) 3.79 0.23 -0.09", "Ga 28 (5 O, was 4 O) 3.84 -0.21 -0.09", "O 148 (InGa2, was Ga2Zn) 3.88 -0.22 -0.24", "O 158 (InGa2) 3.89 -0.34 -0.15", "Ga 41 (4 O) 3.95 0.40 0.17", "Ga 18 (4 O) 3.96 0.08 -0.05"]}, "initial-state_shifts_in_r²SCAN_of_the_cell's_95_O": {"mean_change_from_the_perfect_film_of_the_12_within_4_Å_eV": -0.04, "greatest_eV": {"here": 1.15, "at_the_same_sites_in_the_perfect_film": 1.16}, "number_over_+0.8_eV": {"here": 4, "at_the_same_sites_in_the_perfect_film": 2}}, "rough_addition_to_the_shifts_beside_the_defect_if_it_were_alone,_with_no_background_or_free_carriers,_as_a_point_charge_in_the_film's_calculated_static_permittivity_eV": -0.23, "mean_seconds_for_one_hole_on_16_vCPUs,_with_the_last_two_starting_from_r²SCAN's_orbitals": {"the start in PBEsol": 230, "r²SCAN": 384, "LAK": 367, "HSE06": 2279}, "run_times": ["r²SCAN ground state, with core levels and field gradients, in VASP, 2 runs (168 atoms): 660 to 727 s each on 16 vCPUs (AMD EPYC).", "single points with a core hole in r²SCAN, then LAK, then HSE06, in VASP, 4 runs (168 atoms): 2,604 to 3,808 s each on 16 vCPUs (AMD EPYC, Intel Xeon).", "LAK ground state, with core levels and field gradients, in VASP (168 atoms): 699 s on 16 vCPUs (Intel Xeon).", "HSE06 ground state, with core levels and field gradients, in VASP (168 atoms): 4,786 s on 16 vCPUs (AMD EPYC)."]}